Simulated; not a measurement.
{"formula": "Y5Si3", "space_group": "P6_3/mcm", "property": "relaxed structure and ground state", "method": {"name": "BLYP", "program": "dft", "in_general": "The crystal is relaxed with density functional theory in a plane-wave PAW code, using BLYP, a GGA functional, with spin. DFT starts from a learned potential's guess (PET-MAD or PET-OMat) where that lies near the starting structure, and from the starting structure too where the guess goes far. A few collinear magnetic orders are tried wherever a moment survives, and the relaxation keeps the starting symmetry unless such an order lowers it. All this is at 0 K, for perfectly ordered crystals, without zero-point energy, spin–orbit coupling, a Hubbard U or long-range dispersion forces."}, "values": {"volume_Å3_per_atom": 25.62, "density_g_per_cm3": 4.28, "formation_energy_eV_per_atom": -0.667, "band_gap_eV": 0.0, "magnetic_order": "none"}, "structure": {"cell": {"a": 8.525, "c": 6.513}, "sites": [["Y", "4d", "1/3", "2/3", 0], ["Y", "6g", 0.2429, 0, 0.25], ["Si", "6g", 0.6072, 0, 0.25]], "relaxed_in": "BLYP", "starting_structure": "a calculated one from the Materials Project", "before_relaxation": {"space_group": "P6_3/mcm", "cell": {"a": 8.453, "c": 6.401}, "sites": [["Y", "4d", "1/3", "2/3", 0], ["Y", "6g", 0.2434, 0, 0.25], ["Si", "6g", 0.6061, 0, 0.25]]}}, "notes_on_the_results": {"notes": ["Relaxed Y₅Si₃: space group P6_3/mcm, 16 atoms in the primitive cell, 25.62 Å³ per atom, 4.28 g/cm³", "Neighbours: Y1 has 6 Si at 3.09 Å and 8 Y (2 at 3.26 and 6 at 3.68 Å). Y2 has 5 Si (2 at 2.93, 1 at 3.11 and 2 at 3.50 Å) and 6 Y (2 at 3.59 and 4 at 3.68 Å). Si has 9 Y (7 at 2.93 to 3.11 and 2 at 3.50 Å). The shortest Si–Si distance is 3.73 Å.", "Formation energy: −0.667 eV per atom, from hcp Y (space group P6_3/mmc) and Si (space group Fd-3m).", "Magnetism: no moments. No lower state came from starting with parallel spins.", "Band gap (BLYP): none, so it is a metal. The density of states at the Fermi level, averaged over about 0.1 eV, is 0.57 per eV per atom."]}, "run_times": {"this_calculation": ["BLYP single point, 5 runs (16 atoms): from 10 s (36 k-points, spin-polarised) to 22 s (288 k-points) on 4 vCPUs (AMD EPYC), summing to 75 s.", "BLYP relaxation (16 atoms, 150 k-points, 4 steps): 6 s on 16 vCPUs (AMD EPYC).", "BLYP single point with band energies (16 atoms, 150 k-points, bands at 68 k-points): 10 s on 16 vCPUs (AMD EPYC).", "Together these used 9.3 vCPU-minutes."]}}